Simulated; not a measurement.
{"formula": "CuWO4", "space_group": "P-1", "property": "relaxed structure and ground state", "method": {"name": "HSEsol", "program": "dft", "in_general": "The crystal is relaxed with density functional theory in a plane-wave PAW code, using HSEsol, a hybrid of PBEsol with a quarter of exact exchange at short range, with spin. DFT starts from a learned potential's guess (PET-MAD or PET-OMat) where that lies near the starting structure, and from the starting structure too where the guess goes far. A few collinear magnetic orders are tried wherever a moment survives, and the relaxation keeps the starting symmetry unless such an order lowers it. All this is at 0 K, for perfectly ordered crystals, without zero-point energy, spin–orbit coupling, a Hubbard U or long-range dispersion forces. Here r²SCAN relaxes each crystal first and searches its magnetic orders. HSEsol then relaxes it again on a coarser k-mesh, and its energy is corrected to the usual mesh by the change that r²SCAN shows between the two. In HSE06, where we tested it, that leaves an error of about 2 meV per atom in an insulator, and up to 20 in a metal. Where both functionals give a crystal no moments and a gap of over 0.15 eV, and r²SCAN shows that the coarser mesh displaces its structure, that is corrected in the same way.", "caveats": ["HSEsol keeps HSE06's screening length, which HSE06's authors chose partly by its agreement with 13 solids' measured band gaps, and this crystal may have been among them."]}, "values": {"volume_Å3_per_atom": 10.9, "density_g_per_cm3": 7.9, "formation_energy_eV_per_atom": -1.707, "band_gap_eV": 3.43, "least_direct_gap_eV": 3.51, "magnetic_order": "antiferromagnetic", "net_spin_moment_μB_per_formula_unit": 0.0, "largest_atomic_spin_moment_μB": 0.76}, "structure": {"cell": {"a": 4.696, "b": 4.834, "c": 5.83, "alpha": 87.84, "beta": 81.99, "gamma": 87.02}, "sites": [["Cu", "2i", 0.0061, 0.2468, 0.3441], ["W", "2i", 0.479, 0.255, 0.8283], ["O", "2i", 0.234, 0.9023, 0.3799], ["O", "2i", 0.25, 0.4293, 0.651], ["O", "2i", 0.2849, 0.9478, 0.9117], ["O", "2i", 0.2868, 0.429, 0.1209]], "relaxed_in": "HSEsol", "starting_structure": "a measured one from the Crystallography Open Database", "before_relaxation": {"space_group": "P-1", "cell": {"a": 4.71, "b": 4.885, "c": 5.845, "alpha": 88.35, "beta": 82.8, "gamma": 87.49}, "sites": [["Cu", "2i", 0.0065, 0.2445, 0.3392], ["W", "2i", 0.4775, 0.2553, 0.8271], ["O", "2i", 0.2365, 0.9015, 0.3802], ["O", "2i", 0.2527, 0.4255, 0.6433], ["O", "2i", 0.2825, 0.9465, 0.909], ["O", "2i", 0.2845, 0.4271, 0.1222]]}}, "measured": ["Measured at an unlisted temperature: a = 4.710 Å, b = 4.885 Å, c = 5.845 Å, α = 88.35°, β = 82.80° and γ = 87.49° (Schofield et al., Acta Crystallographica B, 1997; COD 2101692). The relaxed volume is 1.8% smaller. In the measured cell, the relaxed fractional coordinates put every atom within 0.05 Å of its measured place."], "notes_on_the_results": {"notes": ["Relaxed CuWO₄: space group P-1, 12 atoms in the primitive cell, 10.90 Å³ per atom, 7.90 g/cm³", "Neighbours: Cu has 6 O (4 at 1.92 to 1.97 and 2 at 2.40 to 2.47 Å) [CuO₆ octahedron, uneven bonds, angles 80 to 100°]. W has 6 O at 1.76 to 2.18 Å [WO₆ octahedron, uneven bonds, angles 74 to 104°]. O1 has 1 W at 1.84 Å and 2 Cu at 1.95 and 1.97 Å. O2 has 1 W at 1.76 Å and 2 Cu at 1.92 and 2.47 Å. O3 has 2 W at 1.80 and 2.18 Å (104° apart) and 1 Cu at 2.40 Å. O4 has 1 Cu at 1.94 Å and 2 W at 1.98 and 2.01 Å. The shortest Cu–Cu distance is 2.94 Å, W–W 3.13 Å and Cu–W 3.41 Å.", "Formation energy: −1.707 eV per atom, from fcc Cu (space group Fm-3m), bcc W (space group Im-3m) and O₂ molecules.", "Magnetism: antiferromagnetic, with no net moment. Spins are parallel out to 4.63 Å, and opposed in all of the Cu–Cu pairs at 4.70 Å and in none at 4.75 Å. The spins form alternating (100) layers, 4.6 Å apart. The moments within atomic spheres, whose radii are about 0.4 of each atom's shortest bond and so grow with it, are Cu ±0.76, O1 ±0.09, O2 ±0.03, O4 ±0.04 μB. r²SCAN searched the magnetic orders from 17 collinear starts, and its best with opposed spins was then relaxed in HSEsol, as were parallel spins. In HSEsol it lies 7.0 meV per Cu below them. In r²SCAN itself, the best order with opposed spins lies 15.1 meV per Cu below parallel spins.", "r²SCAN had relaxed the crystal to 11.13 Å³ per atom.", "Band gap (HSEsol): 3.43 eV, indirect. The least direct gap is 3.51 eV. That is in the zone of the magnetic cell, which is twice as large as the crystal's primitive cell and folds its bands. On this structure r²SCAN's gap is 1.29 eV, and its least direct gap is 1.32 eV."]}, "run_times": {"this_calculation": ["r²SCAN single point, 6 runs (12 atoms): from 9 s (96 k-points, light settings) to 33 s (96 k-points, spin-polarised, light settings) on 4 vCPUs, summing to 1.7 min.", "r²SCAN single point, 23 runs (spin-polarised): from 6 s (24 atoms, 48 k-points, light settings) to 22 s (24 atoms, 160 k-points) on 16 vCPUs, summing to 4.2 min.", "r²SCAN relaxation, 3 runs (spin-polarised): from 12 s (24 atoms, 36 k-points, 6 steps) to 40 s (24 atoms, 160 k-points, 6 steps) on 16 vCPUs (AMD EPYC), summing to 69 s.", "HSEsol single point, 4 runs (spin-polarised): from 93 s (12 atoms, 48 k-points) to 4.8 min (24 atoms, 24 k-points) on 16 vCPUs, summing to 12 min.", "PBEsol+U single point, 4 runs (spin-polarised): from 5 s (12 atoms, 3×3×3 k-mesh) to 7 s (24 atoms, 12 k-points) on 4 vCPUs (AMD EPYC), summing to 23 s.", "PBEsol+U search for the lowest filling of the orbitals, 2 runs (spin-polarised, light settings): 6 s (24 atoms, 12 k-points) and 10 s (12 atoms, 3×3×3 k-mesh) on 4 vCPUs (AMD EPYC).", "HSEsol relaxation, 2 runs (spin-polarised): 6.5 min (12 atoms, 48 k-points, 6 steps) and 27 min (24 atoms, 24 k-points, 7 steps) on 16 vCPUs.", "r²SCAN single point with band energies, 2 runs (24 atoms, 150 k-points, spin-polarised): 20 s (bands at 39 k-points) and 67 s (bands at 156 k-points) on 16 vCPUs.", "HSEsol single point with band energies (24 atoms, 32 k-points, bands at 2 k-points, spin-polarised): 4.6 min on 16 vCPUs (AMD EPYC).", "Together these used 16 vCPU-hours."]}}